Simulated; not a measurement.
{"formula": "La8In", "space_group": "C2/m", "property": "Bader charges", "method": {"name": "r²SCAN, with Bader's analysis of the density", "program": "our DFT code", "known_error": "In our tests on over 100 crystals, our DFT code's and VASP's mean charges of an element differed by 0.01 e in the median, and by about 0.3 e at most, in perchlorates, where our DFT code's match a calculation with all the electrons."}, "notes": ["Sites are numbered by element in the order of the structure's list, and are given only where an element's atoms differ by 0.05 e or more.", "A Bader charge is not an oxidation state: in a salt it's usually smaller, and in an alloy it also counts how the atoms share the space.", "Our own script averages the atoms' charges, and gives any maximum of the density on a bond between two like atoms of a non-metal or metalloid to those atoms.", "Electrons between the atoms, as in an electride, count as an atom's unless the density has a maximum there."], "structure": {"cell": {"a": 6.374, "b": 10.94, "c": 9.3, "beta": 103.97}, "sites": [["La", "4g", 0, 0.3366, 0], ["La", "4i", 0.1951, 0, 0.6811], ["La", "8j", 0.2332, 0.3476, 0.6743], ["In", "2a", 0, 0, 0]], "relaxed_in": "r²SCAN", "starting_structure": "a calculated one from the Alexandria database"}, "values": {"mean_charges_e": {"La": 0.2, "In": -1.59}, "charges_of_unlike_sites_e": {"La1": 0.46, "La2": 0.06, "La3": 0.14}, "mean_basin_volumes_Å3": {"La": 34.4, "In": 39.2}}, "ground_state": {"method": "r²SCAN", "program": "our DFT code", "energy_above_hull_meV_per_atom": 35, "magnetic_order": "none"}, "run_times": {"this_property": ["Our DFT code, r²SCAN single point with Bader charges (9 atoms, 288 k-points): 14 s on 16 vCPUs (AMD EPYC)."]}}